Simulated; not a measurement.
{"formula": "Y2Rh5Zn2In", "space_group": "P4/mbm", "property": "electric field gradients and quadrupole couplings", "method": {"name": "r²SCAN", "program": "dft", "known_error": "In our tests on 74 crystals, 83 quadrupole couplings of various elements lay typically 10% from the measured ones, and within 25% four times in five, though small ones can be far off."}, "notes": ["The gradients are for atoms at rest. Vzz is the tensor's principal value of largest size. A coupling is the size of eQVzz/h, for the isotope's tabulated quadrupole moment Q (Stone, IAEA, INDC(NDS)-0833, 2021). A site's number counts its element's sites in the structure's order.", "Spin–orbit coupling is left out, which can move the gradients at and beside In. In our tests it moved some heavy elements' by next to nothing, and Bi's in Bi₂Se₃ by over half."], "caution": "Some of these results are doubtful; see the notes after them.", "structure": {"cell": {"a": 9.594, "c": 3.66}, "sites": [["Y", "4g", 0.1747, 0.6747, 0], ["Rh", "2c", 0, 0.5, 0.5], ["Rh", "8j", 0.0692, 0.2071, 0.5], ["Zn", "4g", 0.377, 0.877, 0], ["In", "2a", 0, 0, 0]], "relaxed_in": "r²SCAN", "starting_structure": "a calculated one from the Alexandria database"}, "values": {"sites": {"Y": {"Vzz_1e21_V_per_m2": -4.1, "asymmetry": 0.21}, "Rh1": {"Vzz_1e21_V_per_m2": -10.9, "asymmetry": 0.18}, "Rh2": {"Vzz_1e21_V_per_m2": -5.14, "asymmetry": 0.27}, "Zn": {"Vzz_1e21_V_per_m2": -5.02, "asymmetry": 0.37, "isotope": "67Zn", "quadrupole_coupling_size_MHz": 14.8, "highest_NQR_line_MHz": 4.33}, "In": {"Vzz_1e21_V_per_m2": -2.58, "asymmetry": 0.0, "Vzz_axis": "along c", "isotope": "115In", "quadrupole_coupling_size_MHz": 48.2, "highest_NQR_line_MHz": 8.03}}}, "ground_state": {"method": "r²SCAN", "program": "dft", "energy_above_hull_meV_per_atom": 34, "magnetic_order": "none"}, "notes_on_the_results": {"notes": ["By Löwdin's projections, In's p orbital along the axis of Vzz holds 0.75 electrons, and the two across it 0.78 each on average. These counts move charge from anions to cations, so they compare only between sites with like neighbours, and to about 0.03 electron. In our tests an imbalance of under 0.2 electron followed the gradient poorly.", "At Y, Rh1, Rh2 and Zn, a coarser mesh of k-points may change the gradient by up to a quarter, or by 0.04 × 10²¹ V/m² where it is small."]}, "run_times": {"this_property": ["r²SCAN single point with electric field gradients, 2 runs (20 atoms): 22 s (252 k-points) and 47 s (550 k-points) on 16 vCPUs (Intel Xeon).", "r²SCAN single point (20 atoms, 252 k-points): 29 s on 16 vCPUs (Intel Xeon).", "Together these used 26 vCPU-minutes."]}}